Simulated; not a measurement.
{"formula": "Na2AuInCl6", "space_group": "P1", "property": "relaxed structure and formation energy", "method": {"name": "r²SCAN+rVV10", "program": "dft"}, "notes": ["A learned potential took the relaxation's first steps, and DFT finished it. No distortion of lower symmetry was looked for, except any that an order of spins or orbitals brings, so the crystal may be unstable against one.", "The values with spin–orbit coupling rest on a further run, with no atom moved. All the others leave it out.", "The hull is built from a list of measured and predicted phases of these elements, in the same method. Most of those were relaxed by a learned potential and then loosely by DFT, which in a few left the potential's cell as it was.", "In our tests the cohesive energies of 22 transition metals missed by 0.4 eV per atom on average, and a compound carries its elements' errors in proportion.", "A label such as Na1 counts that element's sites, in the structure's order.", "The formation energy is relative to bcc Na, fcc Au, fcc In and Cl₂ molecules.", "Our list of phases has no other structure of this formula, so none was compared.", "In our tests on compounds of Rh, Ir, Pd, Pt or Au with oxygen or a halogen, the gap in r²SCAN+rVV10 was typically 30 to 50% narrower than HSE06's, which may itself be too wide.", "With spin–orbit coupling a gap in r²SCAN+rVV10 is usually too narrow, so it needn't be nearer the real one than the gap without."], "structure": {"cell": {"a": 6.781, "b": 6.819, "c": 7.129, "alpha": 62.49, "beta": 64.99, "gamma": 62.42}, "sites": [["Na", "1a", 0, 0, 0], ["Na", "1a", 0.4334, 0.4871, 0.5764], ["Au", "1a", 0.2255, 0.1292, 0.2376], ["In", "1a", 0.6543, 0.6795, 0.9495], ["Cl", "1a", 0.0206, 0.7637, 0.763], ["Cl", "1a", 0.2999, 0.5835, 0.2138], ["Cl", "1a", 0.4186, 0.0441, 0.7255], ["Cl", "1a", 0.5994, 0.8823, 0.2282], ["Cl", "1a", 0.7608, 0.4209, 0.7444], ["Cl", "1a", 0.8403, 0.2988, 0.2575]], "relaxed_in": "r²SCAN+rVV10", "before_relaxation": {"source": "a calculated one from the Alexandria database", "space_group": "P1", "cell": {"a": 6.94, "b": 7.14, "c": 7.492, "alpha": 62.71, "beta": 65.32, "gamma": 61.04}, "sites": [["Na", "1a", 0, 0, 0], ["Na", "1a", 0.4407, 0.4765, 0.5843], ["Au", "1a", 0.2306, 0.1156, 0.2449], ["In", "1a", 0.6574, 0.6766, 0.962], ["Cl", "1a", 0.0225, 0.7424, 0.7911], ["Cl", "1a", 0.3109, 0.595, 0.2188], ["Cl", "1a", 0.422, 0.0395, 0.7482], ["Cl", "1a", 0.6058, 0.876, 0.2336], ["Cl", "1a", 0.7515, 0.4264, 0.7669], ["Cl", "1a", 0.8473, 0.296, 0.2631]]}}, "values": {"formation_energy_eV_per_atom": -1.463, "energy_above_hull_meV_per_atom": 53, "cohesive_energy_eV_per_atom": 3.12, "band_gap_eV": 2.98, "gap_is_direct": false, "least_direct_gap_eV": 3.47, "density_g_per_cm3": 3.79, "volume_Å3_per_atom": 24.98, "magnetic_order": "none", "formation_energy_with_spin_orbit_eV_per_atom": -1.455, "band_gap_with_spin_orbit_eV": 2.82, "least_direct_gap_with_spin_orbit_eV": 3.26, "dimensions_of_bonding": 3, "is_polar": true, "nearest_neighbours_Å": {"Au–Cl": 2.29, "In–Cl": 2.47, "Na–Cl": 2.72}, "neighbours": {"Na1": "6 Cl at 2.74 to 2.90 Å [NaCl₆ octahedron, angles 78 to 105°]", "Na2": "6 Cl at 2.72 to 2.99 Å [NaCl₆ octahedron, uneven bonds, angles 71 to 109°]", "Au": "2 Cl at 2.29 and 2.30 Å (167° apart) [1 more Cl at 3.28 Å]", "In": "6 Cl at 2.47 to 2.73 Å [InCl₆ octahedron, uneven bonds, angles 80 to 99°]", "Cl1, Cl2, Cl3 and Cl5": "1 In at 2.47 to 2.50 Å and 2 Na at 2.72 to 2.79 Å", "Cl4 and Cl6": "1 Au at 2.29 to 2.30 Å, 1 In at 2.68 to 2.73 Å and 2 Na at 2.78 to 2.99 Å"}, "shortest_distances_of_other_pairs_Å": {"Na–Au": 3.29, "Au–In": 3.82, "Na–In": 3.83}, "lowest_mixture_of_other_formulas": [{"formula": "Na3InCl6", "space_group": "P-31c", "share_of_atoms": 0.556, "formation_energy_eV_per_atom": -1.877, "structure_is_from": "the Materials Project"}, {"formula": "NaAuCl4", "space_group": "P2_1/c", "share_of_atoms": 0.2, "formation_energy_eV_per_atom": -1.067, "structure_is_from": "Alexandria"}, {"formula": "InCl3", "space_group": "C2/m", "share_of_atoms": 0.178, "formation_energy_eV_per_atom": -1.461, "structure_is_by_analogy": true}, {"formula": "Au", "share_of_atoms": 0.067}], "energy_above_that_mixture_meV_per_atom": 53}, "notes_on_the_results": {"notes": ["Through its 6 Cl, Na1 shares edges with 3 In, and corners with 6 Na (Na–Cl–Na 114 to 141°). Through its 6 Cl, Na2 shares a face with 1 In, and corners with 6 Na (Na–Cl–Na 114 to 141°) and 3 In. Through its 6 Cl, In shares a face with 1 Na, edges with 3 Na, and corners with 3 Na. That count leaves out Au.", "No moments survive from a start with parallel spins.", "The band gap is indirect, from the zone-boundary point k = (0.5, 0.5, 0.5) to Γ. The least direct gap lies at a point near k = (0.18, 0.33, 0.21). Here k is in the reciprocal axes of the conventional cell."], "on_the_method": {"known_error": "On compounds with a large volume per atom in our tests, it missed measured formation enthalpies by 0.06 eV per atom and volumes by 1.7% on average. Its competing phases and elements may have used any of our builds. Put on one zero, their energies agreed within 0.13 meV per atom in nine of ten, but about one magnetic run in fifty ended in another state."}}, "run_times": {"relaxation_and_ground_state": ["The learned potential PET-MAD, first guess at the structure, which DFT may not use (10 atoms): 13 s on 4 vCPUs (AMD EPYC).", "r²SCAN+rVV10 single point, 2 runs (10 atoms): 11 s (48 k-points, spin-polarised) and 14 s (180 k-points) on 16 vCPUs (Intel Xeon).", "r²SCAN+rVV10 single point (10 atoms, 3×3×3 k-mesh): 17 s on 4 vCPUs (Intel Xeon).", "r²SCAN+rVV10 relaxation (10 atoms, 48 k-points, 6 steps): 23 s on 16 vCPUs (Intel Xeon).", "r²SCAN+rVV10 single point with band energies, 2 runs (10 atoms, 48 k-points): 9 s (bands at 31 k-points) and 13 s (bands at 112 k-points) on 16 vCPUs (Intel Xeon).", "r²SCAN+rVV10+SOC single point with band energies, 2 runs (10 atoms, 3×3×3 k-mesh): 11 s (bands at 14 k-points) and 23 s (with a search for the band edges over many further k-points) on 16 vCPUs (Intel Xeon).", "Together these used 30 vCPU-minutes."]}}